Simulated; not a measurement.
{"formula": "GaAlN2", "space_group": "P3m1", "property": "point defect", "of": {"defect": "Al on Ga's site"}, "method": {"name": "r²SCAN supercell at one k-point, searched from several starting structures in PBEsol, corrected for its size, and set against HSE06's band edges", "program": "VASP 6.6.1, with our DFT code for the band edges and the permittivity, and pydefect 0.10.1 for the correction", "known_error": "This sort of defect wasn't checked systematically, but donors' levels deeper than 0.1 eV were 0.4 eV from measured ones on average, and anion vacancies' 0.6 eV; formation energies were 0.5 eV off for Schottky and Frenkel pairs, nearly all in halides, and a like calculation of neutral oxygen vacancies was 0.8 eV off."}, "notes": ["Charges from +2 to −2 were calculated, in a supercell of 64 atoms whose images lie 9.8 Å apart. There, at one mean-value k-point, away from Γ, VASP relaxed 14 defect structures with PBEsol, and then, with r²SCAN, the best at each charge that the defect held. A relaxation stops, often at its first step in the second functional, once it is predicted to gain under 4 meV more in the first or 8 meV in the second, and that gain is counted. One that runs out of steps may have up to 50 meV left. The size correction (after Kumagai and Oba) uses a static permittivity of 8.6 to 9.7 by axis.", "N₂ is taken as no richer than at 1000 K and 1 bar, and all else is at 0 K.", "An electron that might trap itself beside it wasn't sought. Only the nearest neighbours are listed, so longer bonds may be left out. HSE06 often makes so wide a gap too narrow, by a few tenths of an eV or, in the widest, by over 2 eV, so levels may lie further from one edge or both than is given, and one just inside the true gap may be missed. The edges' error also passes into the formation energies of charged states, and of those with a shallow or localised carrier.", "The remaining notes are on the crystal's structure and ground state.", "The gap in r²SCAN is typically 20 to 30% too narrow, by our tests."], "caution": "Some of these results are doubtful; see the notes after them.", "structure": {"cell": {"a": 3.143, "c": 5.093}, "sites": [["Ga", "1a", 0, 0, 0], ["Al", "1b", "1/3", "2/3", 0.498], ["N", "1a", 0, 0, 0.3851], ["N", "1b", "1/3", "2/3", 0.8698]], "relaxed_in": "r²SCAN", "starting_structure": "a calculated one from the Materials Project"}, "values": {"host_band_gap_eV": 4.21, "stable_charges": [0], "transition_levels": [], "formation_energy_with_fermi_level_at_valence_band_top_eV": {"0": -0.1}, "formation_energy_with_fermi_level_in_mid_gap_eV": -0.1, "growth_for_these_energies": {"favours_the_defect": "most", "chemical_potentials_from_elements_at_0_K_eV": {"Al": -1.96, "Ga": 0.0}, "in_equilibrium_with": ["the phases into which the crystal would decompose, in its place", "solid AlN from the Materials Project"]}}, "ground_state": {"method": "r²SCAN", "program": "our DFT code", "energy_above_hull_meV_per_atom": 8, "magnetic_order": "none"}, "notes_on_the_results": {"notes": ["Aligned by the mean electrostatic potential, HSE06's valence-band top lies 0.61 eV below r²SCAN's, and its conduction-band bottom 0.21 eV above r²SCAN's, whose gap is 3.39 eV with the supercell's settings. Unless it is said below, a deep level stays put while those edges move, so its depth changes by that edge's shift.", "The defect is neutral at every Fermi level, with no level in the gap.", "At a charge of 0, it has 4 N at 1.88 to 1.91 Å, where Ga had 4 N at 1.93 to 1.96 Å.", "These energies put the crystal 8 meV per atom above its competing phases of other formulas, which is within the functional's error, so it is taken as level with them, which narrows the chemical potentials' range or fixes them.", "With the Fermi level at the valence-band top, the formation energy is 1.88 eV at a charge of +2. By these runs that charge is never stable, and in a larger cell the defect may not keep it."]}, "run_times": {"this_property": ["Our DFT code, r²SCAN single point (4 atoms, 243 k-points): 3 s on 4 vCPUs (AMD EPYC 9R45).", "Our DFT code, HSE06 single point (4 atoms, 144 k-points): 5 s on 16 vCPUs (AMD EPYC).", "Our DFT code, r²SCAN single point with band energies (4 atoms, 450 k-points, bands at 4 k-points): 4 s on 4 vCPUs (AMD EPYC).", "Our DFT code, r²SCAN DFPT Γ-point phonons, permittivity and Born charges with their ground state (4 atoms, 243 k-points, further k-points of its own for the field's response): 25 s on 4 vCPUs (Intel Xeon Platinum 8259CL).", "pydefect, finite-size charge corrections, 15 runs: 2 to 3 s each on 4 vCPUs, summing to 34 s.", "Its runs, timed or not, include those on the perfect crystal, and any on an element, but not those behind its hull of competing phases."]}}